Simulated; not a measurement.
{"formula": "CdZnO2", "space_group": "Pmn2_1", "property": "Seebeck coefficient against doping and temperature", "of": {"carriers": "holes"}, "method": {"name": "Boltzmann equation at a constant relaxation time, on r²SCAN's bands with spin–orbit coupling", "program": "The DFT code and BoltzTraP2 26.3.1", "known_error": "In our tests on 18 doped crystals with gaps under 1 eV in r²SCAN, it missed 76 measured coefficients by 24 μV/K in the median, and nine in ten by under 100."}, "notes": ["BoltzTraP2 interpolated the bands from 217 k-points that symmetry leaves distinct, and misses further points near the edges by about 2 meV.", "The undoped values hang on the gap, and the coefficient above all on the assumption that electrons and holes have the same relaxation time. At 300 K they hold only for a perfect crystal, since a real one's defects can outnumber so few carriers.", "Each mass is that of one parabolic band with as many holes and the same conductivity or Seebeck coefficient. Those are of the holes alone, and count the undoped crystal's own among them.", "The values without an axis are for grains of all orientations side by side.", "While one sign of carrier conducts, the coefficient depends on how the relaxation time changes with energy, and not on its length. The second set of values has scattering in proportion to the density of states, which in doped crystals missed measurements by more, nearly always falling short, and sometimes had the wrong sign.", "Doping only moves the Fermi level in the static crystal's bands, which is crude at 10²¹ per cm³. Phonon drag and polarons are left out, and whether the crystal can be so doped or so heated isn't calculated.", "The remaining notes are on the crystal's structure and ground state.", "The gap of an oxide of Zn, Cd, In or tetravalent Sn in r²SCAN is often half the real one."], "caution": "Some of these results are doubtful; see the notes after them.", "structure": {"cell": {"a": 3.366, "b": 6.925, "c": 4.734}, "sites": [["Cd", "2a", 0, 0.1399, 0], ["Zn", "2a", 0, 0.6143, 0.0076], ["O", "2a", 0, 0.3991, 0.7321], ["O", "2a", 0, 0.8571, 0.7968]], "relaxed_in": "r²SCAN", "starting_structure": "a calculated one from the Alexandria database"}, "values": {"net_doping_per_cm3": [1e+18, 1e+19, 1e+20, 1e+21], "seebeck_coefficient_microvolt_per_K": {"300 K": [637, 442, 258, 108], "600 K": [-168, 450, 357, 175], "900 K": [-157, -43, 373, 220]}, "seebeck_coefficient_with_scattering_by_density_of_states_microvolt_per_K": {"300 K": [392, 303, 150, 69], "600 K": [-288, -393, 138, 120], "900 K": [-159, -206, -286, 113]}, "seebeck_coefficient_by_axis_microvolt_per_K": {"a": {"300 K": [656, 460, 274, 117], "600 K": [-170, 463, 373, 189], "900 K": [-152, -29, 392, 237]}, "b": {"300 K": [636, 440, 252, 100], "600 K": [-160, 443, 343, 160], "900 K": [-160, -50, 355, 202]}, "c": {"300 K": [623, 429, 252, 109], "600 K": [-174, 445, 357, 178], "900 K": [-158, -48, 372, 221]}}, "conductivity_over_relaxation_time_1e18_per_ohm_m_s": {"300 K": [0.016, 0.15, 1.5, 15], "600 K": [0.12, 0.16, 1.5, 14], "900 K": [0.92, 0.63, 1.5, 14]}, "conductivity_over_relaxation_time_by_axis_1e18_per_ohm_m_s": {"a": {"300 K": [0.012, 0.12, 1.2, 13], "600 K": [0.11, 0.15, 1.3, 14], "900 K": [0.85, 0.59, 1.4, 14]}, "b": {"300 K": [0.019, 0.19, 1.8, 17], "600 K": [0.13, 0.18, 1.6, 15], "900 K": [0.97, 0.67, 1.5, 14]}, "c": {"300 K": [0.016, 0.16, 1.5, 14], "600 K": [0.12, 0.16, 1.4, 14], "900 K": [0.94, 0.64, 1.4, 14]}}, "undoped_seebeck_coefficient_microvolt_per_K": {"300 K": -522, "600 K": -244, "900 K": -163}, "undoped_seebeck_coefficient_with_scattering_by_density_of_states_microvolt_per_K": {"300 K": -556, "600 K": -245, "900 K": -153}, "undoped_seebeck_coefficient_by_axis_microvolt_per_K": {"a": {"300 K": -536, "600 K": -246, "900 K": -159}, "b": {"300 K": -510, "600 K": -241, "900 K": -165}, "c": {"300 K": -523, "600 K": -246, "900 K": -164}}, "undoped_conductivity_over_relaxation_time_1e18_per_ohm_m_s": {"300 K": 0.0018, "600 K": 0.18, "900 K": 0.98}, "undoped_conductivity_over_relaxation_time_by_axis_1e18_per_ohm_m_s": {"a": {"300 K": 0.0016, "600 K": 0.17, "900 K": 0.9}, "b": {"300 K": 0.0019, "600 K": 0.19, "900 K": 1.0}, "c": {"300 K": 0.0019, "600 K": 0.19, "900 K": 1.0}}, "undoped_carriers_of_each_sign_per_cm3": {"300 K": 6800000000000000.0, "600 K": 8.4e+17, "900 K": 5.5e+18}, "fermi_level_below_the_valence_band_top_eV": {"300 K": [-0.11, -0.05, 0.02, 0.12], "600 K": [-0.28, -0.18, -0.06, 0.09], "900 K": [-0.37, -0.31, -0.15, 0.05]}, "conductivity_mass_in_electron_masses": {"300 K": [1.8, 1.8, 1.9, 1.9], "600 K": [1.9, 1.9, 1.9, 2.0], "900 K": [2.0, 2.0, 2.0, 2.1]}, "seebeck_mass_in_electron_masses": {"300 K": [3.1, 3.1, 3.4, 3.9], "600 K": [3.7, 3.7, 3.7, 3.9], "900 K": [3.8, 3.8, 3.8, 3.8]}, "highest_power_factor_over_relaxation_time_1e10_W_per_m_K2_s": {"300 K": 17, "600 K": 44, "900 K": 66}, "doping_at_that_power_factor_per_cm3": {"300 K": 9e+20, "600 K": 1e+21, "900 K": 1e+21}, "seebeck_coefficient_at_that_power_factor_microvolt_per_K": {"300 K": 116, "600 K": 175, "900 K": 220}, "gap_of_these_bands_eV": 0.36}, "ground_state": {"method": "r²SCAN", "program": "dft", "energy_above_hull_meV_per_atom": 66, "magnetic_order": "none"}, "notes_on_the_results": {"notes": ["The undoped crystal's own electrons and holes change the coefficient by 10 μV/K or more up to 10¹⁹ per cm³ at 600 K and up to 10²⁰ at 900 K, and the second set's often at heavier doping and lower temperature too. Those values, of which some even have their sign reversed, hang on the gap, and on giving electrons and holes the same relaxation time. r²SCAN usually makes a gap too narrow. HSE06 gives these bands a gap of 1.47 eV.", "The bands have a gap of 0.36 eV, against a gap of 0.38 eV without spin–orbit coupling.", "Within 0.3 eV of their top, the valence bands have maxima at Γ (one valley), at Γ (one valley, 0.04 eV lower), at Γ (one valley, 0.07 eV lower) and at the zone-boundary point k = (0, 0.5, 0) (one valley, 0.24 eV lower). Here k is in the reciprocal axes of the conventional cell. Valleys with a barrier of under 15 meV between them count as one.", "The highest power factor is sought among the dopings of 10¹⁷ to 10²¹ per cm³ that give the coefficient the carriers' own sign, and leave the Fermi level within 0.5 eV of the gap. At 600 and 900 K it is still rising at one of those limits.", "The remaining notes are on the crystal's structure and ground state.", "Another structure of this formula, one from Alexandria in space group Pna2_1, lies 25 meV per atom below the crystal."]}, "run_times": {"this_property": ["r²SCAN+SOC single point with band energies, 4 runs (8 atoms, 168 k-points): from 11 s (bands at 21 k-points) to 18 s (bands at 127 k-points) on 16 vCPUs (AMD EPYC), summing to 58 s.", "BoltzTraP2, band interpolation and Boltzmann transport (8 atoms, 18 bands, 217 irreducible k-points): 22 s on 4 vCPUs (AMD EPYC).", "BoltzTraP2, band interpolation and search for valleys (8 atoms, 18 bands, 217 irreducible k-points): 16 s on 4 vCPUs (AMD EPYC).", "Together these used 18 vCPU-minutes."]}}